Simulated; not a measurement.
{"formula": "HfTa4Nb", "space_group": "P-3m1", "property": "electric field gradients and quadrupole couplings", "method": {"name": "r²SCAN", "program": "dft", "known_error": "In our tests on 74 crystals, 83 quadrupole couplings of various elements lay typically 10% from the measured ones, and within 25% four times in five, though small ones can be far off."}, "notes": ["The gradients are for atoms at rest. Vzz is the tensor's principal value of largest size. A coupling is the size of eQVzz/h, for the isotope's tabulated quadrupole moment Q (Stone, IAEA, INDC(NDS)-0833, 2021). A site's number counts its element's sites in the structure's order.", "Spin–orbit coupling is left out, which can move the gradients at and beside Hf and Ta. In our tests it moved some heavy elements' by next to nothing, and Bi's in Bi₂Se₃ by over half."], "caution": "Some of these results are doubtful; see the notes after them.", "structure": {"cell": {"a": 4.72, "c": 5.783}, "sites": [["Hf", "1a", 0, 0, 0], ["Ta", "2d", "1/3", "2/3", 0.1703], ["Ta", "2d", "1/3", "2/3", 0.6694], ["Nb", "1b", 0, 0, 0.5]], "relaxed_in": "r²SCAN", "starting_structure": "a calculated one from the Alexandria database"}, "values": {"sites": {"Hf": {"Vzz_1e21_V_per_m2": -1.6, "asymmetry": 0.0, "isotope": "177Hf", "quadrupole_coupling_size_MHz": 130, "highest_NQR_line_MHz": 27.9}, "Ta1": {"Vzz_1e21_V_per_m2": -3.99, "asymmetry": 0.0, "isotope": "181Ta", "quadrupole_coupling_size_MHz": 306, "highest_NQR_line_MHz": 65.6}, "Ta2": {"Vzz_1e21_V_per_m2": null}, "Nb": {"Vzz_1e21_V_per_m2": 2.84, "asymmetry": 0.0, "Vzz_axis": "along c (towards a neighbouring Hf)", "isotope": "93Nb", "quadrupole_coupling_size_MHz": 22.0, "highest_NQR_line_MHz": 3.66}}}, "ground_state": {"method": "r²SCAN", "program": "dft", "energy_above_hull_meV_per_atom": 83, "magnetic_order": "none"}, "notes_on_the_results": {"notes": ["In 10²¹ V/m², Vzz comes out as +0.09 (asymmetry 0.00) at Ta2. That isn't given as a value, since it changes much with the k-points.", "By Löwdin's projections, Nb's d orbitals hold 4.40 electrons, and dxy + dx²−y² − (dxz + dyz)/2 − dz² is −0.05, with z along the axis of Vzz. These counts move charge from anions to cations, so they compare only between sites with like neighbours, and to about 0.03 electron. A positive imbalance makes Vzz more positive, but uneven p orbitals, which aren't counted, often outweigh it.", "At Hf and Ta1, a coarser mesh of k-points may change the gradient by up to a quarter, or by 0.04 × 10²¹ V/m² where it is small."]}, "run_times": {"this_property": ["r²SCAN single point with electric field gradients (6 atoms, 3,888 k-points): 13 s on 16 vCPUs (AMD EPYC).", "r²SCAN single point with electric field gradients (6 atoms, 2,112 k-points): 23 s on 4 vCPUs (AMD EPYC).", "r²SCAN single point (6 atoms, 972 k-points): 17 s on 4 vCPUs (AMD EPYC).", "Together these used 6.1 vCPU-minutes."]}}